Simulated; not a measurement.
{"formula": "Ag3Cu3P2S8", "space_group": "P1", "property": "refractive index and optical absorption", "method": {"name": "r²SCAN by independent particles, moved to HSE06's gap, without excitons, local fields, phonons or spin–orbit coupling", "program": "dft", "known_error": "In our tests on 54 crystals with direct gaps over 1.2 eV, it missed the refractive index measured below the gap by 3% on average, while Abbe numbers were about a quarter too high, and absorption near the edge was often only half the measured."}, "notes": ["The onsets share the error of HSE06's gap. In our tests on 80 compounds of Cu or Ag, HSE06 missed the measured gap by 0.35 eV on average, and was usually too narrow.", "The remaining notes are on the crystal's structure and ground state.", "r²SCAN puts Cu's and Ag's filled d levels too high, so such a compound's gap is typically 0.6 to 1.1 eV too narrow, and can close."], "structure": {"cell": {"a": 6.262, "b": 6.366, "c": 7.704, "alpha": 89.58, "beta": 89.62, "gamma": 89.49}, "sites": [["Ag", "1a", 0, 0, 0], ["Ag", "1a", 0.0078, 0.4742, 0.7402], ["Ag", "1a", 0.4841, 0.2983, 0.4911], ["Cu", "1a", 0.0024, 0.4866, 0.2463], ["Cu", "1a", 0.4876, 0.8574, 0.7514], ["Cu", "1a", 0.494, 0.8417, 0.2469], ["P", "1a", 0.4943, 0.348, 0.002], ["P", "1a", 0.9807, 0.974, 0.4921], ["S", "1a", 0.3131, 0.9353, 0.4969], ["S", "1a", 0.3624, 0.5026, 0.2162], ["S", "1a", 0.4, 0.0325, 1.0014], ["S", "1a", 0.4005, 0.5018, 0.7771], ["S", "1a", 0.8208, 0.3629, 0.0144], ["S", "1a", 0.8521, 0.8472, 0.7161], ["S", "1a", 0.859, 0.8161, 0.2782], ["S", "1a", 0.8899, 0.2847, 0.4754]], "relaxed_in": "r²SCAN", "starting_structure": "a calculated one from the Materials Project"}, "values": {"refractive_index_at_long_wavelengths": 2.61, "electronic_permittivity": 6.83, "refractive_index_at_589_nm": 2.81, "refractive_index_at_589_nm_by_polarisation": {"nearly perpendicular to the ab plane": 2.78, "at 9° from b": 2.81, "at 7° from a": 2.85}, "birefringence_at_long_wavelengths": 0.053, "birefringence_at_589_nm": 0.065, "abbe_number": null, "onset_of_direct_absorption_at_1_per_μm_eV": 2.63, "onset_above_band_gap_eV": 0.29, "onset_of_direct_absorption_at_10_per_μm_eV": 3.23, "direct_absorption_at_589_nm_per_μm": 0, "efficiency_of_an_ideal_solar_cell_0.5_μm_thick_by_direct_absorption_percent": 9.3}, "ground_state": {"method": "r²SCAN", "program": "dft", "energy_above_hull_meV_per_atom": 6, "magnetic_order": "none"}, "notes_on_the_results": {"notes": ["Every transition is moved up by 0.93 eV, which makes the least direct gap 2.50 eV, as in HSE06. The band gap in HSE06 is 2.34 eV, and without phonons nothing is absorbed between the two.", "The transition across r²SCAN's least direct gap, at Γ, is weak: its Kane energy 2|p|²/m is 0.81 eV, as a mean over polarisations. The first transition at that point whose mean Kane energy is 1 eV or more lies 0.16 eV higher.", "Some polarisation reaches 1 per μm at 2.55 eV, and at 2.69 eV all of them do, a spread of 0.14 eV.", "Up to 10 eV, the mean ε₂, smoothed, has peaks of 10 at 4.5 eV and 7.0 at 8.0 eV.", "The mean index rises by 0.2253 from 656 to 486 nm, for an Abbe number of 8.1, which doesn't count, since the crystal absorbs at or near those wavelengths.", "Sunlight (AM1.5G) offers 8.4 mA/cm² above the band gap of 2.34 eV, of which a film 500 nm thick on a mirror, with no reflection at its front, absorbs 5.0. With only the radiative loss of a perfect absorber with that gap, a film's efficiency would be 9.3%."]}, "run_times": {"this_property": ["HSE06 single point with band energies (16 atoms, 54 k-points, bands at 4 k-points): 3.1 min on 32 vCPUs (AMD EPYC).", "r²SCAN single point with independent-particle optics, 2 runs (16 atoms, 60 k-points): 53 s (1 k-point for the optics, 26 empty bands) and 25 min (60 empty bands) on 4 vCPUs.", "Together these used 3.4 vCPU-hours."]}}